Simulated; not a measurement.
{"formula": "CuPdPtSe4", "space_group": "Imma", "property": "plasma frequency and Fermi velocity", "method": {"name": "r²SCAN", "program": "The DFT code and BoltzTraP2 26.3.1", "known_error": "In our tests on 28 metals, its plasma frequencies missed the measured ones by 13% in the median and were mostly too high, most of all in the magnets Fe and FeSn, at 1.7 and 2.6 times the measured."}, "notes": ["BoltzTraP2 interpolated the bands from 125 irreducible k-points. The sums over the Fermi surface are at 300 K, without spin–orbit coupling. The plasma frequency is Drude's, unscreened. All electrons are taken to have one mean free path λ, which isn't calculated. Correlations that make electrons heavier are left out."], "structure": {"cell": {"a": 7.318, "b": 7.449, "c": 10.533}, "sites": [["Cu", "4e", 0, 0.25, 0.6346], ["Pd", "4c", 0.25, 0.25, 0.25], ["Pt", "4a", 0, 0, 0], ["Se", "8h", 0, 0.0153, 0.2388], ["Se", "8i", 0.2335, 0.25, 0.0064]], "relaxed_in": "r²SCAN", "starting_structure": "a calculated one from the Alexandria database"}, "values": {"plasma_frequency_eV": 2.76, "rms_fermi_velocity_1e5_m_per_s": 3.49, "resistivity_times_mean_free_path_1e-16_ohm_m2": 24.4, "lowest_plasma_frequency_eV": 2.67, "highest_plasma_frequency_eV": 2.86, "resistivity_times_mean_free_path_along_best_axis_1e-16_ohm_m2": 23.1, "resistivity_times_mean_free_path_along_worst_axis_1e-16_ohm_m2": 25.8}, "ground_state": {"method": "r²SCAN", "program": "dft", "energy_above_hull_meV_per_atom": 26, "magnetic_order": "none"}, "notes_on_the_results": {"notes": ["The plasma frequency is 2.86 eV along c, 2.76 along b and 2.67 along a, with a root mean square of 2.76. On their own k-mesh, these sums have 0.49 states per eV and atom at the Fermi level.", "The resistivity times λ is 23.1 × 10⁻¹⁶ Ω m² along c, 24.5 along b and 25.8 along a, with a harmonic mean of 24.4."]}, "run_times": {"this_property": ["r²SCAN single point with band energies, 3 runs (14 atoms, 192 k-points): from 22 s (bands at 58 k-points) to 40 s (bands at 320 k-points) on 16 vCPUs, summing to 86 s.", "BoltzTraP2, band interpolation and Boltzmann transport, 2 runs (14 atoms, 7 bands): 5 s (58 irreducible k-points) and 5 s (125 irreducible k-points) on 4 vCPUs (AMD EPYC).", "Together these used 24 vCPU-minutes."]}}